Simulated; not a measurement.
{"formula": "Mg2Si2AsP3", "space_group": "C2", "property": "band gap", "method": {"name": "HSE06, without phonons or spin–orbit coupling, but for the values that name the coupling", "program": "dft", "known_error": "In our tests on 150 semiconductors to which it gave 1 to 4 eV, HSE06 missed the measured gap by 0.3 eV on average, and was up to about 1 eV too narrow in ionic ones."}, "values": {"band_gap_eV": 1.93, "gap_type": "direct", "valence_top_at": "Γ", "conduction_bottom_at": "Γ", "least_direct_gap_eV": 1.93, "band_gap_with_spin_orbit_eV": 1.92}, "structure": {"cell": {"a": 11.772, "b": 5.751, "c": 5.789, "beta": 118.86}, "sites": [["Mg", "4c", 0.129, 0, 0.8723], ["Si", "4c", 0.127, 0.512, 0.3821], ["As", "2a", 0, 0.2939, 0], ["P", "2b", 0, 0.7171, 0.5], ["P", "4c", 0.2502, 0.2594, 0.7063]], "relaxed_in": "r²SCAN", "starting_structure": "a calculated one from the Open Quantum Materials Database"}, "ground_state": {"method": "r²SCAN", "program": "dft", "energy_above_hull_meV_per_atom": 3, "band_gap_eV": 1.57, "magnetic_order": "none"}, "notes_on_the_results": {"notes": ["The gap with spin–orbit coupling is HSE06's, less the 0.01 eV that the coupling takes from the gap in r²SCAN on this structure."]}, "run_times": {"this_property": ["HSE06 single point with band energies (8 atoms, 60 k-points, bands at 4 k-points): 43 s on 16 vCPUs (AMD EPYC).", "r²SCAN+SOC single point with band energies (8 atoms, 60 k-points, with a search for the band edges): 62 s on 16 vCPUs (AMD EPYC).", "Together these used 28 vCPU-minutes.", "Of these, the runs added for a study of the band edges with spin–orbit coupling used 17 vCPU-minutes."]}}